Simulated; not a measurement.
{"formula": "Cs4LaAc3Te8", "space_group": "R-3m", "property": "electric field gradients and quadrupole couplings", "method": {"name": "r²SCAN+rVV10", "program": "dft", "known_error": "In our tests on 74 crystals, 83 quadrupole couplings of various elements lay typically 10% from the measured ones, and within 25% four times in five, though small ones can be far off."}, "notes": ["The gradients are for atoms at rest. Vzz is the tensor's principal value of largest size. A coupling is the size of eQVzz/h, for the isotope's tabulated quadrupole moment Q (Stone, IAEA, INDC(NDS)-0833, 2021). A site's number counts its element's sites in the structure's order.", "Spin–orbit coupling is left out, which can move the gradients at and beside Te. In our tests it moved some heavy elements' by next to nothing, and Bi's in Bi₂Se₃ by over half.", "We haven't compared a gradient at Ac with measurement, so the known error doesn't cover it.", "The remaining notes are on the crystal's structure and ground state.", "The gap in r²SCAN+rVV10 is typically 20 to 30% too narrow, by our tests.", "With spin–orbit coupling a gap in r²SCAN+rVV10 is usually too narrow, so it needn't be nearer the real one than the gap without."], "values": {"sites": {"Cs1": {"Vzz_1e21_V_per_m2": -6.44, "asymmetry": 0.0, "isotope": "133Cs", "quadrupole_coupling_size_MHz": 0.534, "highest_NQR_line_MHz": 0.114}, "Cs2": {"Vzz_1e21_V_per_m2": -7.04, "asymmetry": 0.1, "isotope": "133Cs", "quadrupole_coupling_size_MHz": 0.584, "highest_NQR_line_MHz": 0.125}, "La": {"Vzz_1e21_V_per_m2": 1.93, "asymmetry": 0.0, "Vzz_axis": "along c", "isotope": "139La", "quadrupole_coupling_size_MHz": 9.61, "highest_NQR_line_MHz": 2.06}, "Ac": {"Vzz_1e21_V_per_m2": 5.8, "asymmetry": 0.21}, "Te1": {"Vzz_1e21_V_per_m2": 0.75, "asymmetry": 0.0}, "Te2": {"Vzz_1e21_V_per_m2": 1.72, "asymmetry": 0.26}}}, "structure": {"cell": {"a": 9.668, "c": 26.632}, "sites": [["Cs", "3a", 0, 0, 0], ["Cs", "9e", 0.5, 0, 0], ["La", "3b", 0, 0, 0.5], ["Ac", "9d", 0.5, 0, 0.5], ["Te", "6c", 0, 0, 0.2354], ["Te", "18h", 0.1634, 0.8366, 0.5674]], "relaxed_in": "r²SCAN+rVV10", "starting_structure": "a calculated one from the Alexandria database"}, "ground_state": {"method": "r²SCAN+rVV10", "program": "dft", "energy_above_hull_meV_per_atom": 2, "magnetic_order": "none"}, "run_times": {"this_property": ["r²SCAN+rVV10 single point with electric field gradients (16 atoms, 4×4×4 k-mesh): 84 s on 4 vCPUs (Intel Xeon)."]}}